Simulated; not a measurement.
{"formula": "CsKBr2F2", "space_group": "I4mm", "property": "electric field gradients and quadrupole couplings", "method": {"name": "r²SCAN+rVV10", "program": "dft", "known_error": "In our tests on 74 crystals, 83 quadrupole couplings of various elements lay typically 10% from the measured ones, and within 25% four times in five, though small ones can be far off."}, "notes": ["The gradients are for atoms at rest. Vzz is the tensor's principal value of largest size. A coupling is the size of eQVzz/h, for the isotope's tabulated quadrupole moment Q (Stone, IAEA, INDC(NDS)-0833, 2021). A site's number counts its element's sites in the structure's order.", "The remaining notes are on the crystal's structure and ground state.", "The gap of a halide in r²SCAN+rVV10 is typically 25 to 35% too narrow, by our tests."], "values": {"sites": {"Cs": {"Vzz_1e21_V_per_m2": 6.2, "asymmetry": 0.0, "isotope": "133Cs", "quadrupole_coupling_size_MHz": 0.514, "highest_NQR_line_MHz": 0.11}, "K": {"Vzz_1e21_V_per_m2": -1.11, "asymmetry": 0.0, "isotope": "39K", "quadrupole_coupling_size_MHz": 1.62, "highest_NQR_line_MHz": 0.808}, "Br1": {"Vzz_1e21_V_per_m2": 84.7, "asymmetry": 0.0, "Vzz_axis": "along c (towards a neighbouring Br)", "isotope": "79Br", "quadrupole_coupling_size_MHz": 632, "highest_NQR_line_MHz": 316}, "Br2": {"Vzz_1e21_V_per_m2": 109, "asymmetry": 0.0, "Vzz_axis": "along c (along its bonds to Br and F)", "isotope": "79Br", "quadrupole_coupling_size_MHz": 813, "highest_NQR_line_MHz": 406}, "F1": {"Vzz_1e21_V_per_m2": 2.49, "asymmetry": 0.0}, "F2": {"Vzz_1e21_V_per_m2": 7.91, "asymmetry": 0.0}}}, "structure": {"cell": {"a": 4.025, "c": 19.864}, "sites": [["Cs", "2a", 0, 0, 0], ["K", "2a", 0, 0, 0.3446], ["Br", "2a", 0, 0, 0.6166], ["Br", "2a", 0, 0, 0.7365], ["F", "2a", 0, 0, 0.4711], ["F", "2a", 0, 0, 0.8513]], "relaxed_in": "r²SCAN+rVV10", "starting_structure": "a calculated one from the Open Quantum Materials Database"}, "ground_state": {"method": "r²SCAN+rVV10", "program": "dft", "energy_above_hull_meV_per_atom": 35, "magnetic_order": "none"}, "notes_on_the_results": {"notes": ["By Löwdin's projections, Br1's p orbital along the axis of Vzz holds 1.18 electrons, and the two across it 1.92 each on average; Br2's p orbital along the axis of Vzz holds 1.03 electrons, and the two across it 1.97 each on average. These counts move charge from anions to cations, so they compare only between sites with like neighbours, and to about 0.03 electron. In our tests such counts followed large changes of a gradient, but not always those of about 10%."]}, "run_times": {"this_property": ["r²SCAN+rVV10 single point with electric field gradients (6 atoms, 243 k-points): 17 s on 4 vCPUs (Intel Xeon).", "r²SCAN+rVV10 single point (6 atoms, 243 k-points): 20 s on 4 vCPUs (Intel Xeon).", "Together these used 2.5 vCPU-minutes."]}}